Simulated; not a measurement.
{"formula": "SrEuMnSe3", "space_group": "Cmcm", "property": "orbital make-up of the electronic states", "method": {"name": "r²SCAN+rVV10, with Löwdin's projections of the states", "program": "our DFT code", "known_error": "In our tests on 61 crystals, our DFT code and VASP agreed within 0.05 eV on a centre and 1 point on a share nine times in ten, but another choice of orbitals often changes a share by 10 to 60% of itself, and typically moves a centre by 0.1 eV, or by 0.3 for an early metal's d and 0.7 for a metal's p."}, "notes": ["Our DFT code projects the states on free atoms' orbitals, made orthogonal by Löwdin's method, and our own script averages over energy, so counts and shares are approximate.", "A shell's centre is the mean energy of the middle 80% of its filled states, over all its element's atoms, and its marks are the means around their 10% and 90% points. Its count includes its share of the bonds, so a formally empty shell has one too.", "Energies are from the valence-band top, and states are counted down to −12 eV, or −17 for Eu 5d and Se 4p. A shell may have gaps between its marks, so its centre is a mean and needn't be a level. Weight in a distant band can pull a mark far out, and the centre too.", "The shares of the highest filled and the lowest empty state are means over any states that are degenerate with them. Those within 0.3 eV can differ, since a flatter band nearby can outweigh that state.", "The rest of the states lies in shells that aren't named, such as most elements' outer s, or in no orbital, as between the atoms. Most metals' empty p shells aren't projected on, so their neighbours' counts and shares take in part of that weight.", "The empty d shell of Sr is projected on for the shares, and not for the counts.", "The d shells of Sr and Eu are wide enough to take in part of the neighbours' states, so their weight in the filled states can be too high.", "These states are calculated without spin–orbit coupling, which would split Eu 4f and Se 4p.", "The remaining notes are on the crystal's structure and ground state.", "r²SCAN can make the volume of a compound of divalent Eu 5% too small.", "r²SCAN puts europium's filled 4f states too high, so the real gap may be much wider than r²SCAN's.", "r²SCAN+rVV10 can choose the wrong magnetic order, or give one to a crystal that really has none."], "values": {"filled_shells": {"Eu 5d": {"electrons_per_atom": 1.6, "centre_eV": null, "lower_mark_eV": null, "upper_mark_eV": -2.3}, "Eu 4f": {"electrons_per_atom": 6.9, "centre_eV": -0.09, "lower_mark_eV": -0.2, "upper_mark_eV": 0.0}, "Mn 3d": {"electrons_per_atom": 5.4, "centre_eV": -4.08, "lower_mark_eV": -5.2, "upper_mark_eV": -2.2}, "Se 4p": {"electrons_per_atom": 4.9, "centre_eV": -3.69, "lower_mark_eV": -5.2, "upper_mark_eV": -2.3}}, "shares_within_0.3_eV_of_the_valence_band_top_percent": {"Eu 4f": 97, "Mn 3d": 1, "Se 4p": 1}, "shares_within_0.3_eV_of_the_conduction_band_bottom_percent": {"Mn 3d": 31, "Sr 4d": 27, "Eu 5d": 23, "Eu 4f": 6, "Se 4p": 4, "the rest": 9}, "shares_of_the_highest_filled_state_percent": {"Eu 4f": 95, "Se 4p": 2, "Mn 3d": 2}, "shares_of_the_lowest_empty_state_percent": {"Sr 4d": 32, "Eu 5d": 28, "Mn 3d": 26, "Eu 4f": 5, "Se 4p": 1, "the rest": 8}}, "structure": {"cell": {"a": 4.205, "b": 13.639, "c": 11.358}, "sites": [["Sr", "4c", 0, 0.2469, 0.25], ["Eu", "4a", 0, 0, 0], ["Mn", "4c", 0, 0.5281, 0.25], ["Se", "4c", 0, 0.9205, 0.25], ["Se", "8f", 0, 0.3566, 0.5804]], "relaxed_in": "r²SCAN+rVV10", "starting_structure": "a calculated one from the Open Quantum Materials Database"}, "ground_state": {"method": "r²SCAN+rVV10", "program": "our DFT code", "energy_above_hull_meV_per_atom": 67, "magnetic_order": "antiferromagnetic"}, "notes_on_the_results": {"notes": ["Part of Eu 5d lies far down, among the s bands, which pull its lower mark down to −13.7 eV, and can pull its centre too, which comes out at −5.24 eV, so neither is given as a value."]}, "run_times": {"this_property": ["Our DFT code, r²SCAN+rVV10 single point with density of states, 2 runs (24 atoms, 60 k-points, 280-point k-mesh for the density of states, spin-polarised): 19 to 24 min each on 16 vCPUs (Intel Xeon).", "Of these, the runs added for the analysis of the shells (methods run: r²SCAN+rVV10) used 5.1 vCPU-hours.", "Of these, the runs added for the analysis of the band edges (methods run: r²SCAN+rVV10) used 6.3 vCPU-hours.", "A calculation may also rest on runs that weren't added for it."]}}